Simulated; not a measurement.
{"formula": "Y3MoO7", "space_group": "C222_1", "property": "relaxed structure and formation energy", "method": {"name": "r²SCAN+U (U = 2.7 eV on Mo)", "program": "dft", "known_error": "On oxides and halides with a U in our tests, it missed measured formation enthalpies by 0.03 eV per atom and volumes by 1% on average. Its competing phases and elements may have used any of our builds. Put on one zero, their energies agreed within 0.13 meV per atom in nine of ten, but about one magnetic run in fifty ended in another state."}, "notes": ["A learned potential took the relaxation's first steps, and DFT finished it. No distortion of lower symmetry was looked for, except any that an order of spins or orbitals brings, so the crystal may be unstable against one.", "The energies of the metals with a U, and of O₂, F₂ and Cl₂, each have a shift that is fitted to measured formation enthalpies.", "A label such as Y1 counts that element's sites, in the structure's order.", "The formation energy is relative to hcp Y (ferromagnetic in r²SCAN, unlike the real metal; the moments lower that metal by about 40 meV per Y atom), Mo's fitted energy and O₂'s fitted energy.", "Our list of phases has no other structure of this formula, so none was compared.", "The gap in r²SCAN+U may be too narrow, but a U on Mo or W can also open a gap in a crystal that is really a metal.", "r²SCAN+U can choose the wrong magnetic order, or give one to a crystal that really has none.", "A U can give moments to a compound with one d electron that really has none, as it does the metal SrVO₃, and VO₂, whose ions really pair."], "caution": "Some of these results are doubtful; see the notes after them.", "structure": {"cell": {"a": 7.446, "b": 10.436, "c": 7.406}, "sites": [["Y", "4a", 0.0251, 0, 0], ["Y", "8c", 0.2321, 0.2675, 0.7545], ["Mo", "4a", 0.5017, 0, 0], ["O", "4b", 0, 0.1306, 0.25], ["O", "4b", 0, 0.5727, 0.25], ["O", "4b", 0, 0.8631, 0.25], ["O", "8c", 0.1872, 0.375, 0.0354], ["O", "8c", 0.2026, 0.3782, 0.4736]], "relaxed_in": "r²SCAN+U (U = 2.7 eV on Mo)", "before_relaxation": {"source": "a calculated one from the Alexandria database", "space_group": "C222_1", "cell": {"a": 7.557, "b": 10.552, "c": 7.486}, "sites": [["Y", "4a", 0.0301, 0, 0], ["Y", "8c", 0.2321, 0.2674, 0.7555], ["Mo", "4a", 0.5015, 0, 0], ["O", "4b", 0, 0.1305, 0.25], ["O", "4b", 0, 0.5735, 0.25], ["O", "4b", 0, 0.8626, 0.25], ["O", "8c", 0.1853, 0.3735, 0.0368], ["O", "8c", 0.2041, 0.378, 0.474]]}}, "values": {"formation_energy_eV_per_atom": -3.394, "energy_above_hull_meV_per_atom": 4, "band_gap_eV": 1.07, "gap_is_direct": false, "least_direct_gap_eV": 1.12, "density_g_per_cm3": 5.48, "volume_Å3_per_atom": 13.08, "magnetic_order": "ferromagnetic", "kind_of_order_is_decided_in_this_method": false, "net_moment_μB_per_formula_unit": 1.0, "dimensions_of_bonding": 3, "is_polar": false, "nearest_neighbours_Å": {"Mo–O": 1.92, "Y–O": 2.2}, "neighbours": {"Y1": "8 O (6 at 2.31 to 2.40 and 2 at 2.85 Å) [distorted YO₈ cube]", "Y2": "7 O at 2.20 to 2.40 Å", "Mo": "6 O (2 at 1.92, 2 at 1.99 and 2 at 2.00 Å) [MoO₆ octahedron, angles 80 to 98°]", "O1 and O3": "4 Y at 2.20 to 2.35 Å", "O2": "2 Mo at 2.00 Å (135° apart) and 2 Y at 2.40 Å", "O4": "1 Mo at 1.92 Å and 3 Y (1 at 2.28, 1 at 2.39 and 1 at 2.85 Å)", "O5": "1 Mo at 1.99 Å and 3 Y (1 at 2.28, 1 at 2.39 and 1 at 2.40 Å)"}, "shortest_distances_of_other_pairs_Å": {"Y–Y": 3.46, "Y–Mo": 3.48, "Mo–Mo": 3.7}, "lowest_mixture_of_other_formulas": [{"formula": "Y5Mo2O12", "space_group": "C2", "share_of_atoms": 0.576, "formation_energy_eV_per_atom": -3.35, "structure_is_from": "the Materials Project"}, {"formula": "Y6MoO12", "space_group": "R-3", "share_of_atoms": 0.288, "formation_energy_eV_per_atom": -3.595, "structure_is_by_analogy": true}, {"formula": "Y2MoO6", "space_group": "C2/c", "share_of_atoms": 0.136, "formation_energy_eV_per_atom": -3.183, "structure_is_from": "the Materials Project"}], "energy_above_that_mixture_meV_per_atom": 4}, "notes_on_the_results": {"notes": ["The hull is built from a list of measured and predicted phases of these elements, in the same method. Most of those were relaxed by a learned potential and then loosely by DFT, which in a few left the potential's cell as it was. Where a further search of such a phase's structure and magnetic order ended lower and lowers the hull, that result counts.", "Through its 8 O, Y1 shares edges with 10 Y and 2 Mo. Through its 7 O, Y2 shares edges with 7 Y and 2 Mo, and corners with 1 Y and 2 Mo. Through its 6 O, Mo shares edges with 6 Y, and corners with 4 Y and 2 Mo (Mo–O–Mo 135°).", "The magnetic order is undecided, since the lowest states are too close to rank with confidence.", "The gap depends on the order: in r²SCAN+U and on the same k-points, another state, with opposed spins and no net moment, has a gap that is 0.17 eV wider.", "Occupations of the d shells' natural orbitals, out of 1 for each spin, with U = 2.7 eV on Mo: Mo, majority 0.97, 0.42, 0.39, 0.31, 0.30 and minority 0.40, 0.37, 0.28, 0.27, 0.20.", "The electrons with a U may settle in several states, and this is the lowest that a search found in this cell.", "The band gap is indirect, from a point near k = (0, 0, 0.25) to Γ. At their nearest, the two edges' k-points lie 0.21 Å⁻¹ apart. Both edges of the gap belong to the majority spin. The least direct gap within one spin lies at Γ. Here k is in the reciprocal axes of the conventional cell."]}, "run_times": {"relaxation_and_ground_state": ["The learned potential PET-MAD, first guess at the structure, which DFT may not use (22 atoms): 11 s on 4 vCPUs (AMD EPYC).", "r²SCAN+U single point, 10 runs (22 atoms): from 14 s (36 k-points, light settings) to 61 s (64 k-points, spin-polarised, light settings) on 4 vCPUs, summing to 5.0 min.", "r²SCAN+U single point, 11 runs (spin-polarised): from 25 s (44 atoms, 18 k-points, light settings) to 2.2 min (44 atoms, 96 k-points) on 16 vCPUs, summing to 8.3 min.", "r²SCAN+U search for the lowest filling of the orbitals, 2 runs (22 atoms, 8 k-points, spin-polarised, light settings): 24 s to 3.3 min each on 4 vCPUs.", "r²SCAN+U relaxation (22 atoms, 60 k-points, spin-polarised, 6 steps): 36 s on 16 vCPUs (Intel Xeon).", "r²SCAN+U single point with band energies, 2 runs (22 atoms, 192 k-points, spin-polarised): 28 s (bands at 11 k-points) and 38 s (bands at 53 k-points) on 16 vCPUs (AMD EPYC).", "Together these used 3.3 vCPU-hours."]}}